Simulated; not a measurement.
{"formula": "Sr8ON4", "space_group": "F-43m", "property": "relaxed structure and formation energy", "method": {"name": "r²SCAN+rVV10", "program": "dft"}, "notes": ["A learned potential took the relaxation's first steps, and DFT finished it. No distortion of lower symmetry was looked for, except any that an order of spins or orbitals brings, so the crystal may be unstable against one.", "The hull is built from a list of measured and predicted phases of these elements, in the same method. Most of those were relaxed by a learned potential and then loosely by DFT, which in a few left the potential's cell as it was.", "A label such as Sr1 counts that element's sites, in the structure's order.", "The formation energy is relative to fcc Sr (ferromagnetic in r²SCAN+rVV10, unlike the real metal; the moments lower that metal by about 8 meV per Sr atom), O₂ molecules and N₂ molecules.", "Our list of phases has no other structure of this formula, so none was compared."], "caution": "Some of these results are doubtful; see the notes after them.", "structure": {"cell": {"a": 10.899}, "sites": [["Sr", "16e", 0.1337, 0.1337, 0.1337], ["Sr", "16e", 0.6107, 0.6107, 0.6107], ["O", "4a", 0, 0, 0], ["N", "16e", 0.377, 0.377, 0.377]], "relaxed_in": "r²SCAN+rVV10", "before_relaxation": {"source": "a calculated one from the Alexandria database", "space_group": "F-43m", "cell": {"a": 11.005}, "sites": [["Sr", "16e", 0.1337, 0.1337, 0.1337], ["Sr", "16e", 0.6107, 0.6107, 0.6107], ["O", "4a", 0, 0, 0], ["N", "16e", 0.3772, 0.3772, 0.3772]]}}, "values": {"formation_energy_eV_per_atom": -1.02, "energy_above_hull_meV_per_atom": 62, "cohesive_energy_eV_per_atom": 3.91, "band_gap_eV": 0.54, "gap_is_direct": false, "least_direct_gap_eV": 0.75, "density_g_per_cm3": 3.97, "volume_Å3_per_atom": 24.9, "magnetic_order": "none", "dimensions_of_bonding": 3, "is_polar": false, "nearest_neighbours_Å": {"Sr–O": 2.52, "Sr–N": 2.55}, "neighbours": {"Sr1": "1 O at 2.52 Å and 3 N at 2.66 Å [SrON₃, with angles of 95 and 122°]", "Sr2": "3 N at 2.55 Å [SrN₃, with angles of 96°]", "O": "4 Sr at 2.52 Å", "N": "6 Sr (3 at 2.55 and 3 at 2.66 Å)"}, "shortest_distances_of_other_pairs_Å": {"Sr–Sr": 3.41}, "lowest_mixture_of_other_formulas": [{"formula": "Sr2N", "space_group": "R-3m", "share_of_atoms": 0.692, "formation_energy_eV_per_atom": -0.724, "structure_is_from": "the Materials Project"}, {"formula": "SrN", "space_group": "C2/m", "share_of_atoms": 0.154, "formation_energy_eV_per_atom": -0.737, "structure_is_from": "the Materials Project"}, {"formula": "SrO", "space_group": "Fm-3m", "share_of_atoms": 0.154, "formation_energy_eV_per_atom": -3.043, "structure_is_from": "the Materials Project"}], "energy_above_that_mixture_meV_per_atom": 62}, "notes_on_the_results": {"notes": ["With a gap as narrow as this crystal's, r²SCAN+rVV10 can put the wrong valley lowest, as it does in Ge.", "Through its 1 O and 3 N, Sr1 shares edges with 3 Sr, and corners with 12 Sr (Sr–N/O–Sr 96 to 179°). Through its 3 N, Sr2 shares edges with 3 Sr, and corners with 9 Sr (Sr–N–Sr 96 to 179°).", "The relaxed crystal is itself among the listed phases, one from Alexandria.", "No moments survive from a start with parallel spins.", "The band gap is indirect, from L to X. The least direct gap lies at L.", "At its size, the gap in r²SCAN+rVV10 is typically 20 to 40% too narrow, by our tests, and can be under half the real one."], "on_the_method": {"known_error": "On compounds with a large volume per atom in our tests, it missed measured formation enthalpies by 0.06 eV per atom and volumes by 1.7% on average. Its competing phases and elements may have used any of our builds. Put on one zero, their energies agreed within 0.13 meV per atom in nine of ten, but about one magnetic run in fifty ended in another state."}}, "run_times": {"relaxation_and_ground_state": ["The learned potential PET-MAD, first guess at the structure, which DFT may not use (13 atoms): 9 s on 4 vCPUs (Intel Xeon).", "r²SCAN+rVV10 single point, 2 runs (13 atoms): 10 s (3×3×3 k-mesh, spin-polarised) and 11 s (5×5×5 k-mesh) on 4 vCPUs (AMD EPYC).", "r²SCAN+rVV10 relaxation (13 atoms, 4×4×4 k-mesh, 4 steps): 14 s on 4 vCPUs (AMD EPYC).", "r²SCAN+rVV10 single point with band energies (13 atoms, 4×4×4 k-mesh, bands at 34 k-points): 8 s on 16 vCPUs (AMD EPYC).", "r²SCAN+rVV10 single point with band energies (13 atoms, 4×4×4 k-mesh, bands at 25 k-points): 24 s on 4 vCPUs (AMD EPYC).", "Together these used 6.7 vCPU-minutes."]}}